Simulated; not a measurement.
{"formula": "GdBi2O4I", "space_group": "P4/mmm", "property": "Bader charges", "method": {"name": "r²SCAN, with Bader's analysis of the density", "program": "our DFT code", "known_error": "In our tests on over 100 crystals, our DFT code's and VASP's mean charges of an element differed by 0.01 e in the median, and by about 0.3 e at most, in perchlorates, where our DFT code's match a calculation with all the electrons."}, "notes": ["A Bader charge is not an oxidation state: in a salt it's usually smaller, and in an alloy it also counts how the atoms share the space.", "Our own script averages the atoms' charges, and gives any maximum of the density on a bond between two like atoms of a non-metal or metalloid to those atoms.", "The values leave out spin–orbit coupling.", "The remaining notes are on the crystal's structure and ground state.", "The gap in r²SCAN is typically 20 to 30% too narrow, by our tests.", "With spin–orbit coupling a gap in r²SCAN is usually too narrow, so it needn't be nearer the real one than the gap without.", "r²SCAN can choose the wrong magnetic order, or give one to a crystal that really has none."], "structure": {"cell": {"a": 3.936, "c": 9.703}, "sites": [["Gd", "1a", 0, 0, 0], ["Bi", "2h", 0.5, 0.5, 0.256], ["O", "4i", 0, 0.5, 0.1448], ["I", "1b", 0, 0, 0.5]], "relaxed_in": "r²SCAN", "starting_structure": "a measured one from the Crystallography Open Database"}, "values": {"mean_charges_e": {"Gd": 2.21, "Bi": 1.83, "O": -1.31, "I": -0.65}, "mean_basin_volumes_Å3": {"Gd": 14.1, "Bi": 20.6, "O": 13.7, "I": 40.5}}, "ground_state": {"method": "r²SCAN", "program": "our DFT code", "energy_above_hull_meV_per_atom": 0, "magnetic_order": "antiferromagnetic"}, "run_times": {"this_property": ["Our DFT code, r²SCAN single point with Bader charges (16 atoms, 128 k-points, spin-polarised): 75 s on 4 vCPUs (AMD EPYC)."]}}